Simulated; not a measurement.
{"formula": "Rb3Ca2NpO6", "space_group": "C2/m", "property": "refractive index and optical absorption", "method": {"name": "r²SCAN by independent particles, moved to HSE06's gap, without excitons, local fields, phonons or spin–orbit coupling", "program": "dft", "known_error": "We have no test on magnets, and in our tests on 54 other crystals with direct gaps over 1.2 eV, it missed the refractive index measured below the gap by 3% on average."}, "notes": ["Spin–orbit coupling, which is left out, splits a partly filled f shell, and may change the gap and this spectrum markedly.", "The onsets share the error of HSE06's gap. We have no test on such magnets, and in our tests on four magnetic dioxides of actinides HSE06 missed the measured gap by 0.3 eV on average.", "The remaining notes are on the crystal's structure and ground state.", "A partly filled 5f shell has several states in r²SCAN, and a calculation can end in one that is up to 0.1 eV per atom above the lowest, with another gap and another ranking of the magnetic orders.", "The ground state's moments on neptunium are the spins alone, without the orbital moments that spin–orbit coupling brings. The real moments on neptunium, and their order, may be quite different, or they may vanish.", "r²SCAN puts the filled 5f levels of neptunium too high and the empty ones too low, so the real gap may be much wider than r²SCAN's, as it was by 1.5 to 2 eV in our tests of three dioxides.", "With spin–orbit coupling a gap in r²SCAN is usually too narrow, so it needn't be nearer the real one than the gap without.", "r²SCAN can choose the wrong magnetic order, or give one to a crystal that really has none."], "caution": "Some of these results are doubtful; see the notes after them.", "values": {"refractive_index_at_long_wavelengths": 1.81, "electronic_permittivity": 3.26, "refractive_index_at_589_nm": 1.84, "refractive_index_at_589_nm_by_polarisation": {"nearly perpendicular to the ab plane": 1.8, "at 6° from a": 1.84, "along b": 1.86}, "birefringence_at_long_wavelengths": 0.049, "birefringence_at_589_nm": 0.054, "abbe_number": 38, "onset_of_direct_absorption_at_1_per_μm_eV": 3.39, "onset_above_band_gap_eV": 0.32, "onset_of_direct_absorption_at_10_per_μm_eV": 5.5, "direct_absorption_at_589_nm_per_μm": 0, "efficiency_of_an_ideal_solar_cell_0.5_μm_thick_by_direct_absorption_percent": 1.0}, "structure": {"cell": {"a": 6.08, "b": 10.465, "c": 6.763, "beta": 107.09}, "sites": [["Rb", "2a", 0, 0, 0], ["Rb", "4g", 0, 0.3279, 0], ["Ca", "4h", 0, 0.166, 0.5], ["Np", "2d", 0, 0.5, 0.5], ["O", "4i", 0.2539, 0, 0.6796], ["O", "8j", 0.2124, 0.3488, 0.6775]], "relaxed_in": "r²SCAN", "starting_structure": "a calculated one from the Alexandria database"}, "ground_state": {"method": "r²SCAN", "program": "dft", "energy_above_hull_meV_per_atom": 0, "magnetic_order": "ferromagnetic", "kind_of_order_is_decided_in_this_method": false}, "notes_on_the_results": {"notes": ["Every transition is moved up by 1.98 eV, which makes the least direct gap 3.15 eV, as in HSE06. The band gap in HSE06 is 3.06 eV, and without phonons nothing is absorbed between the two.", "The transition across r²SCAN's least direct gap, at Γ, is forbidden or nearly so: its Kane energy 2|p|²/m is under 0.01 eV. No transition at that point up to 3.0 eV higher has a mean Kane energy of 1 eV.", "Some polarisation reaches 1 per μm at 3.23 eV, but from 3.50 to 3.93 eV none does, and only at 5.42 eV do they all. The first polarisation lies along b and the last nearly perpendicular to the bc plane, 90° apart. In between, the strongest absorption falls back to 0.03 per μm, at 4.38 eV.", "Up to 10 eV, the mean ε₂, smoothed by 0.1 eV, has peaks of 1.6 at 6.0 eV, 4.1 at 7.6 eV and 2.8 at 8.4 eV.", "Sunlight (AM1.5G) offers 1.5 mA/cm² above the band gap of 3.06 eV, of which a film 500 nm thick on a mirror, with no reflection at its front, absorbs 0.4 by direct transitions. With only the radiative loss of a perfect absorber with that gap, a film's efficiency would be 1.0%. That is as uncertain as the absorption near the edge.", "The shift exceeds the gap that it corrects, so the strength of the absorption near the edge is uncertain. Where that absorption is strong, the index is uncertain too, even at long wavelengths. In a magnet one shift for all transitions is crude, and those within an ion's own shell, which colour many such crystals, are missing. With Np, spin–orbit coupling could lower the edge by anything from almost nothing to about 1.2 eV, and no value from this spectrum is corrected for that. If p, d or f levels of Np form a band edge, spin–orbit coupling mixes them, which can brighten a weak or forbidden transition, though not one that parity forbids, and can shrink the spread between polarisations. r²SCAN misplaces the f levels of Np, so the transitions from or to them are unreliable.", "A weaker band lies below the main absorption, and the onset at 1 per μm may be either's.", "The remaining notes are on the crystal's structure and ground state.", "The magnetic order is undecided, since the lowest states are too close to rank with confidence."]}, "run_times": {"this_property": ["HSE06 single point with band energies, 2 runs (12 atoms, 36 k-points, bands at 4 k-points, spin-polarised): 2.6 to 3.0 min each on 16 vCPUs.", "PBEsol+U single point, 2 runs (12 atoms, 18 k-points, spin-polarised): 22 to 99 s each on 4 vCPUs (Intel Xeon).", "PBEsol+U search for the lowest filling of the orbitals (12 atoms, 18 k-points, spin-polarised, light settings): 2.0 min on 4 vCPUs (Intel Xeon).", "r²SCAN single point with independent-particle optics, 2 runs (12 atoms, 192 k-points, spin-polarised): 22 s (1 k-point for the optics, 39 empty bands) and 2.1 min (64 empty bands, k·p interpolation between the k-points) on 16 vCPUs (AMD EPYC).", "Together these used 2.4 vCPU-hours."]}}